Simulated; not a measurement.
{"formula": "Rb3Cu2VCl9", "space_group": "P-3m1", "property": "magnetic ground state among collinear orders", "method": {"name": "r²SCAN+U+rVV10 (U = 1 eV on V)", "program": "dft", "known_error": "On oxides and halides with a U in our tests, it told rightly whether a magnet has a net moment or is an antiferromagnet in 158 of 184, missed measured ordered moments by 0.3 μB on average, and gave an order to 10 of 11 that really have none. Its competing phases and elements may have used any of our builds. Put on one zero, their energies agreed within 0.13 meV per atom in nine of ten, but about one magnetic run in fifty ended in another state."}, "notes": ["The moments are spins alone, and a site's is that within a sphere whose radius is about 0.4 of its atom's shortest bond.", "A label such as Cl1 counts that element's sites, in the structure's order.", "r²SCAN binds monovalent Cu in halides too weakly against divalent Cu and the metal, by 0.3 to 0.5 eV for each Cu atom in our tests against measurement. So it makes the real CuCl, CuBr and CuI unstable, and halides with less Cu too stable."], "caution": "Some of these results are doubtful; see the notes after them.", "structure": {"cell": {"a": 6.905, "c": 8.481}, "sites": [["Rb", "1a", 0, 0, 0], ["Rb", "2d", "1/3", "2/3", 0.3285], ["Cu", "2d", "1/3", "2/3", 0.8517], ["V", "1b", 0, 0, 0.5], ["Cl", "3e", 0.5, 0, 0], ["Cl", "6i", 0.1645, 0.8355, 0.662]], "relaxed_in": "r²SCAN+U+rVV10 (U = 1 eV on V)", "starting_structure": "a calculated one from the Alexandria database"}, "values": {"magnetic_order": "ferromagnetic", "kind_of_order_is_decided_in_this_method": true, "net_moment_μB_per_formula_unit": 3.0, "magnetisation_T": 0.1, "site_moments_μB": {"Cu": 0.33, "V": 1.78, "Cl1": 0.07}, "spin_polarisation_at_fermi_level_percent": -100, "whole_band_gap_of_the_insulating_spin_eV": 0.91, "list_of_orders": [{"order": "parallel spins", "energy_meV_per_magnetic_atom": 0}, {"order": "spins opposed in none of the V–V pairs at 6.90 Å and all at 8.48 Å", "energy_meV_per_magnetic_atom": 6.1}, {"order": "parallel spins on V with Cu opposed", "energy_meV_per_magnetic_atom": 7.4}, {"order": "spins opposed in 2/3 of the V–V pairs at 6.90 Å and all at 8.48 Å", "energy_meV_per_magnetic_atom": 65}]}, "ground_state": {"method": "r²SCAN+U+rVV10", "program": "dft", "energy_above_hull_meV_per_atom": 6}, "notes_on_the_results": {"notes": ["By their coarse meshes of k-points, the list's energies can be several meV off.", "The polarisation is averaged over about 0.1 eV, and is negative since it favours the minority spin.", "The pairs that Cl bridges at over 140° are Cu–Cl–Cu at 4.71 Å (180°); and Cu–Cl–V at 4.98 Å (176°).", "This is the lowest state found from 14 collinear starts. The list's distances and energies, per V, are from rougher runs with fewer k-points, on the structure relaxed from parallel spins. With the full k-points, and relaxed only where that promised a gain, the best other state lies 6.9 meV per V higher. The list leaves out further states, from +75 up.", "The electrons with a U may settle in several states, and this is the lowest that a search found in this cell.", "It is a half-metal, with its gap in the majority spin.", "The crystal comes out as a metal with its U, which suits insulators: a U favours moments, and an order of charges or orbitals that would open a gap can be missed."]}}